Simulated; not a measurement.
{"formula": "Na2FeTcF8", "space_group": "Cmmm", "property": "band gap", "method": {"name": "HSE06, without phonons or spin–orbit coupling", "program": "dft", "known_error": "In our tests on 44 magnetic insulators of 3d metals, HSE06 missed the measured gap, mostly an edge of absorption, by 0.7 eV on average, and was usually too wide."}, "notes": ["The least direct gap is taken within one spin.", "An atomic sphere holds only a third to three quarters of a 4d or 5d ion's spin.", "Coordinates of k are in the reciprocal axes of the conventional cell.", "The remaining notes are on the crystal's structure and ground state.", "r²SCAN+U can choose the wrong magnetic order, or give one to a crystal that really has none."], "caution": "The crystal's structure or ground state is in some doubt; see the notes after the results.", "structure": {"cell": {"a": 6.83, "b": 7.163, "c": 6.672}, "sites": [["Na", "4k", 0, 0, 0.2412], ["Fe", "2b", 0.5, 0, 0], ["Tc", "2c", 0.5, 0, 0.5], ["F", "4g", 0.2235, 0, 0], ["F", "4h", 0.2171, 0, 0.5], ["F", "8n", 0, 0.3209, 0.2794]], "relaxed_in": "r²SCAN+U (U = 2.5 eV on Fe)", "starting_structure": "a calculated one from the Alexandria database"}, "values": {"band_gap_eV": 2.22, "gap_type": "between opposite spins", "valence_top_at": "zone-boundary point k = (0, 1, 0.5)", "conduction_bottom_at": "zone-boundary point k = (0, 0, 0.5)", "least_direct_gap_eV": 3.58, "least_direct_gap_at": "zone-boundary point k = (0.5, 0.5, 0.5)", "sizes_of_the_largest_moments_within_atomic_spheres_μB": {"Fe": 3.34, "Tc": 1.76}}, "ground_state": {"method": "r²SCAN+U", "program": "dft", "energy_above_hull_meV_per_atom": 38, "band_gap_eV": 1.57, "magnetic_order": "ferrimagnetic", "kind_of_order_is_decided_in_this_method": false}, "notes_on_the_results": {"notes": ["The valence top is in the minority spin, and the conduction bottom in the other.", "The remaining notes are on the crystal's structure and ground state.", "The magnetic order is undecided, since the lowest states are too close to rank with confidence."]}, "run_times": {"this_property": ["HSE06 single point with band energies (12 atoms, 45 k-points, bands at 6 k-points, spin-polarised): 12 s on 16 vCPUs (AMD EPYC)."]}}